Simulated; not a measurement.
{"compound": "Ga(C6H14PSe2)3", "formula": "C18H42GaP3Se6", "g_per_mol": 895.0, "ligands_with_charges_guessed_from_their_bond_lengths": {"C6H14PSe2": "CC(C)P(=[Se])([Se-])C(C)C, bound 2 by 1 Se, 1 by 2 Se"}, "crystal": "The start is a measured structure (at 100 K, Nguyen et al., 2006, doi:10.1039/b603198f; COD 7101098). As it's used here, it's in P2_1/c and is made of molecules, with 4 C18H42GaP3Se6 in a primitive cell.", "method": "Plane-wave PAW DFT in VASP 6.6.1, at 520 eV, without spin–orbit coupling. rev-vdW-DF2 relaxed the crystal, with its cell and in its starting symmetry unless a mode at Γ proved clearly unstable, and the free molecule. r²SCAN-D4, r²SCAN+rVV10 and, in all but the dearest crystals, PBE0-D4 are single points on those structures. The compound is taken to stay this crystal and to evaporate whole: melting, other crystal forms, the loss of a ligand and decomposition weren't calculated, so a value doesn't show that it can be sublimed. Each molecule is in a cube that keeps it over 9 Å from its images, with a dipole correction. The crystal's k-mesh is 2×1×1 for its energies, in a primitive cell of 8.6×17.0×20.7 Å, and repeats over at least 10.5 Å for its relaxation. PBE0's exact exchange is cut off at 7 Å in both phases. No larger or smaller molecule was tried in the vapour. Its vibrations weren't calculated, so it has no vapour pressure, and the crystal's stability is untested.", "known_errors": ["In a check against measurements, rev-vdW-DF2 met our marks for enthalpies and temperatures, but missed our mark for changes between like compounds. They're mostly halides, carbonyls, cyclopentadienyls and β-diketonates, with no amide or alkoxide. Some vibrations, single points and gases' shapes were redone after its first scores.", "On 69 measured crystals the enthalpy's mean error was 13% in rev-vdW-DF2, 13% in r²SCAN-D4, 19% in r²SCAN+rVV10 and 11% in PBE0-D4, with biases of +8%, +3%, +17% and +3%. Part of that is the measurements', as two of one compound differ by 13% on average, in the 39 that have several. In rev-vdW-DF2 the change between 92 like pairs was off by 14 kJ/mol (81% of its mean size), with the right sign in 40 of the 53 changes of 10 kJ/mol or more.", "On 29, the kelvins at which a measured pressure is reached were off by 8%, 12%, 8% and 12%, in that order of methods, and the pressures by a mean 1.0, 1.6, 1.0 and 1.7 powers of ten. For the 16 metal-organics, hypothetical packings included, log10 of the calculated pressure over the measured one averaged +1.2, +1.9, +0.1 and +2.4, and 9 M(acac)3's entropies of sublimation were 12 to 20% too high, which r²SCAN+rVV10's high enthalpies offset.", "Hypothetical packings were off by 24% in 25 enthalpies and 15% in 6 temperatures, in rev-vdW-DF2. The worst temperature, ZrBr4's, was off by -44%.", "A second DFT program, our DFT code, repeated 44 early crystals' static energies on the same structures. It differed by a mean 1.5% in r²SCAN+rVV10, but was always lower in rev-vdW-DF2: by 4 to 7% for compounds with carbon, and by up to 18% for halides.", "In small crystals, 680 eV (six tested) or finer grids (five) moved the static energies by 0.6% at most. Another 3 Å on the least vacuum and the mesh's least repeat (eleven) moved them by up to 0.3%, or 2% in SbI3. A larger cell for the vibrations moved six crystals' entropies by up to 1.6%, and their lowest optical modes by up to 7%, but in 39 whose first cell had forces of over 0.04 eV/Å it moved the entropy by up to 6%, and in 17 of those a low mode by 10 to 58%. ", "For a random 30 early molecules of over 35 atoms, a longer search of the gas's shapes, from another seed, gained at most 0.6 kJ/mol (0.3% of the static energy). "], "spin": {"net_unpaired_electrons": "0", "about": "No other spin of the crystal's own molecule was calculated."}, "sublimation": [{"change": "Ga(C6H14PSe2)3, crystal → Ga(C6H14PSe2)3, gas", "static_energy_kJ_per_mol": {"rev-vdW-DF2": 207.9, "r²SCAN-D4": 183.0, "r²SCAN+rVV10": 207.0, "PBE0-D4": 187.8, "range": "24.9 kJ/mol, 13% of their mean size"}, "enthalpy_at_298_K_kJ_per_mol_guessed_as_2RT_less": {"rev-vdW-DF2": 202.9, "r²SCAN-D4": 178.0, "r²SCAN+rVV10": 202.0, "PBE0-D4": 182.8, "range": "24.9 kJ/mol, 13% of their mean size"}}], "parts_of_the_first_static_energy_kJ_per_mol": {"parting_the_rigid_molecules_in_rev-vdW-DF2": 222.5, "their_relaxing_in_the_gas_in_rev-vdW-DF2": -14.6, "the_D4_term_of_r²SCAN-D4": 121.7, "the_D4_term_of_PBE0-D4": 199.6}, "in_rev-vdW-DF2": {"mean_bonds_Å": {"measured": {"Ga–Se": 2.42}, "relaxed_crystal": {"Ga–Se": 2.448}, "gas": {"Ga–Se": 2.701}}, "crystal": {"density_g_per_cm3": 1.988, "short_contacts_between_molecules_Å": {"C···H": 2.71, "H···H": 2.16, "Se···H": 2.86}, "space_group": "P2_1/c", "hall_symbol": "-P 2ybc", "cell_Å_and_degrees": [8.634, 20.671, 16.976, 90.0, 99.207, 90.0], "fractional_sites": "Se 0.7511 0.7096 0.8394; Se 0.7440 0.4111 0.7428; Se 0.4803 0.5857 0.7352; Se 0.9385 0.5605 0.8352; Se 0.7807 0.5136 0.6041; Se 0.8104 0.6824 0.6397; Ga 0.7536 0.5862 0.7166; P 0.5149 0.6719 0.8179; P 0.9451 0.4510 0.8189; P 0.8155 0.6089 0.5436; C 0.4038 0.7524 0.6899; C 0.2037 0.7165 0.7758; C 0.5499 0.5872 0.9468; C 0.4481 0.6994 0.9702; C 0.8054 0.4362 0.9542; C 0.0028 0.3504 0.9344; C 0.1426 0.3636 0.7530; C 0.2749 0.4518 0.8439; C 0.1384 0.5955 0.5760; C 0.0332 0.6754 0.4681; C 0.6623 0.5670 0.3968; C 0.4995 0.6264 0.4843; C 0.3748 0.7351 0.7740; C 0.4485 0.6437 0.9107; C 0.9595 0.4221 0.9238; C 0.1325 0.4333 0.7822; C 0.0061 0.6105 0.5074; C 0.6593 0.6221 0.4570; H 0.3704 0.7119 0.6483; H 0.5280 0.7641 0.6889; H 0.3326 0.7952 0.6692; H 0.1264 0.7541 0.7446; H 0.1766 0.7126 0.8369; H 0.1726 0.6702 0.7452; H 0.6724 0.6031 0.9646; H 0.5491 0.5472 0.9039; H 0.5053 0.5690 0.0000; H 0.3703 0.7393 0.9461; H 0.5676 0.7189 0.9876; H 0.4074 0.6816 0.0246; H 0.7087 0.4086 0.9195; H 0.7742 0.4878 0.9492; H 0.8172 0.4218 0.0175; H 0.9179 0.3197 0.8958; H 0.0013 0.3367 0.9972; H 0.1209 0.3394 0.9216; H 0.2500 0.3574 0.7264; H 0.0407 0.3511 0.7080; H 0.1491 0.3283 0.8020; H 0.2893 0.4182 0.8948; H 0.2661 0.5015 0.8663; H 0.3822 0.4493 0.8163; H 0.2499 0.5914 0.5529; H 0.1183 0.5501 0.6067; H 0.1505 0.6347 0.6204; H 0.0455 0.7146 0.5127; H 0.1430 0.6726 0.4427; H 0.9381 0.6884 0.4195; H 0.6316 0.5207 0.4227; H 0.7771 0.5616 0.3773; H 0.5739 0.5760 0.3434; H 0.4079 0.6355 0.4323; H 0.4955 0.6649 0.5288; H 0.4716 0.5799 0.5108; H 0.4073 0.7774 0.8135; H 0.3272 0.6265 0.8903; H 0.0543 0.4519 0.9575; H 0.1245 0.4666 0.7307; H 0.9982 0.5712 0.4626; H 0.6878 0.6688 0.4305"}, "gas": {"Ga(C6H14PSe2)3": {"search": "The learned potential OrbMol-v2 relaxed 48 shaken starts, with any groups turned, and no other isomer tried. DFT relaxed the shape that it has in the crystal's start, and the potential's lowest. The second ended lower, by 3.0 kJ/mol.", "ligand_atoms_at_bonding_distance": "Ga has 4 Se", "dipole_D": 2.54, "structure_Å": "Se 1.280 -0.386 2.246; Se -1.793 0.556 2.865; Se 2.288 -0.500 -1.154; Se -0.539 2.246 -0.248; Se -0.018 -0.131 -3.425; Se -1.505 -1.723 -0.368; Ga 0.192 -0.045 0.060; P 3.074 -0.738 0.940; P -1.663 2.365 1.719; P -1.303 -1.651 -2.625; C 2.755 -3.507 0.910; C 5.056 -2.619 0.331; C 3.915 1.911 1.131; C 4.976 0.262 2.736; C -4.087 1.947 0.410; C -4.152 3.402 2.483; C -0.920 5.084 1.926; C 0.556 3.385 3.080; C -3.615 -0.099 -2.836; C -3.957 -2.604 -2.831; C -0.898 -3.538 -4.655; C 0.618 -3.680 -2.634; C 3.802 -2.427 1.191; C 4.421 0.480 1.324; C -3.348 2.993 1.244; C -0.873 3.751 2.678; C -3.042 -1.452 -3.257; C -0.791 -3.366 -3.136; H 2.492 -3.518 -0.158; H 1.835 -3.344 1.490; H 3.166 -4.494 1.175; H 5.445 -3.640 0.469; H 5.862 -1.917 0.589; H 4.815 -2.494 -0.738; H 3.143 2.149 1.877; H 3.483 2.060 0.130; H 4.751 2.616 1.261; H 5.745 1.021 2.951; H 5.439 -0.728 2.864; H 4.177 0.372 3.488; H -4.257 1.031 0.998; H -3.513 1.680 -0.487; H -5.064 2.348 0.094; H -4.273 2.545 3.163; H -5.155 3.736 2.172; H -3.684 4.225 3.043; H -0.432 5.864 2.533; H -1.946 5.420 1.714; H -0.373 5.012 0.972; H 1.194 3.309 2.186; H 0.594 2.426 3.614; H 0.968 4.171 3.734; H -4.578 0.069 -3.344; H -2.934 0.727 -3.090; H -3.791 -0.084 -1.750; H -4.975 -2.421 -3.211; H -3.627 -3.579 -3.217; H -4.021 -2.667 -1.732; H -0.557 -4.547 -4.934; H -0.257 -2.805 -5.169; H -1.927 -3.417 -5.026; H 0.878 -4.719 -2.892; H 0.687 -3.561 -1.543; H 1.354 -3.008 -3.101; H 4.071 -2.455 2.264; H 5.204 0.269 0.572; H -3.145 3.877 0.612; H -1.497 3.806 3.589; H -2.906 -1.459 -4.354; H -1.511 -4.031 -2.624"}}}, "notes_on_the_results": {"doubts": ["In the gas Ga–Se is over 6% from the crystal's length, so the molecule's own bonding changes as it leaves."]}, "run_times": ["r²SCAN single point on a molecule, to choose its spin, in VASP (70 atoms): 99 s on 32 vCPUs (Intel Xeon).", "rev-vdW-DF2 relaxation of a crystal and its cell in VASP (280 atoms): 2,031 s on 32 vCPUs (AMD EPYC).", "single points on a crystal, up to r²SCAN+rVV10, in VASP (280 atoms): 1,553 s on 32 vCPUs (AMD EPYC).", "single points on a crystal, up to PBE0, in VASP (280 atoms): 5,332 s on 32 vCPUs (AMD EPYC).", "rev-vdW-DF2 single point on a molecule in its crystal's shape, in VASP (70 atoms): 193 s on 32 vCPUs (Intel Xeon).", "a search of a molecule's shapes, with the learned potential OrbMol-v2 (70 atoms): 306 s on 8 vCPUs (AMD EPYC).", "rev-vdW-DF2 relaxation of a molecule in VASP, 2 runs (70 atoms): 1,026 to 1,037 s each on 32 vCPUs (AMD EPYC).", "single points on a molecule, up to r²SCAN+rVV10, in VASP (70 atoms): 606 s on 32 vCPUs (AMD EPYC).", "single points on a molecule, up to PBE0, in VASP (70 atoms): 346 s on 32 vCPUs (AMD EPYC)."]}